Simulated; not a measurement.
{"formula": "Li2HfF6", "space_group": "P-31m", "property": "elastic stiffness", "method": {"name": "r²SCAN, from the stresses under strains of about 1% with the atoms relaxed, at 0 K", "program": "dft", "known_error": "In our tests of r²SCAN on semiconductors and insulators without moments, the bulk modulus was typically 6% from the measured one (167 crystals), and the shear modulus 4%, mostly too high (57)."}, "notes": ["The constants are the independent ones, in Voigt's notation, with x along a and y in the plane of a and b.", "The first three moduli are a polycrystal's, as Hill's means of Reuss's and Voigt's bounds, and they give the sound speeds and the Debye temperature. The hydrostatic bulk modulus is a single crystal's, in the limit of zero pressure. The minimum conductivity is Cahill's estimate of what vibrations alone would carry in the same solid fully disordered, at high temperature, and isn't the crystal's.", "An elastically stable crystal can still have unstable vibrations.", "The values leave out spin–orbit coupling.", "The remaining notes are on the crystal's structure and ground state.", "The gap of a halide in r²SCAN is typically 25 to 35% too narrow, by our tests."], "caution": "The crystal's structure or ground state is in some doubt; see the notes after the results.", "values": {"bulk_modulus_GPa": 66.9, "shear_modulus_GPa": 42.7, "young_modulus_GPa": 106, "poisson_ratio": 0.24, "elastically_stable": true, "elastic_constants_GPa": {"C11": 111, "C12": 33.0, "C13": 47.3, "C33": 130, "C44": 53.3, "C15": -9.7}, "density_g_per_cm3": 5.21, "hydrostatic_bulk_modulus_GPa": 66.4, "bulk_modulus_bounds_GPa": [66.4, 67.5], "shear_modulus_bounds_GPa": [41.2, 44.1], "universal_anisotropy_index": 0.37, "bulk_over_shear_modulus": 1.57, "young_moduli_along_x_y_z_GPa": [88.8, 88.8, 98.8], "linear_compressibilities_along_x_y_z_per_TPa": [5.8, 5.8, 3.48], "longitudinal_sound_speed_km_per_s": 4.88, "transverse_sound_speed_km_per_s": 2.86, "mean_sound_speed_km_per_s": 3.17, "debye_temperature_K": 427, "minimum_lattice_thermal_conductivity_W_per_m_K": 1.2}, "structure": {"cell": {"a": 4.942, "c": 4.62}, "sites": [["Li", "2c", "1/3", "2/3", 0], ["Hf", "1b", 0, 0, 0.5], ["F", "6k", 0.3293, 0, 0.2442]], "relaxed_in": "r²SCAN", "starting_structure": "a measured one from the Crystallography Open Database"}, "ground_state": {"method": "r²SCAN", "program": "dft", "energy_above_hull_meV_per_atom": 0, "magnetic_order": "none"}, "notes_on_the_results": {"notes": ["The remaining notes are on the crystal's structure and ground state.", "Learned potentials relaxed some other structures of this formula and put them higher, and DFT didn't calculate them, so one may still be lower."]}, "run_times": {"this_property": ["r²SCAN relaxation in a fixed cell for the elastic constants, 4 runs (9 atoms, 252 k-points): from 6 s (1 step) to 14 s (5 steps) on 4 vCPUs, summing to 46 s.", "r²SCAN relaxation in a fixed cell for the elastic constants (9 atoms, 252 k-points, 5 steps): 7 s on 16 vCPUs (Intel Xeon).", "Together these used 4.9 vCPU-minutes."]}}